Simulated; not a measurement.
{"formula": "AuGe2SiP4", "space_group": "Fmm2", "property": "optical response and colour of a metal", "method": {"name": "r²SCAN", "program": "dft", "known_error": "In our tests on 21 metals, its reflectance near 633 nm missed the measured one by 4 percentage points in the median, but by 19 to 28 in copper, TiN and AuAl₂, and in an earlier test by 38 in VN."}, "notes": ["The spectrum is that of independent particles, without local fields or spin–orbit coupling. The free electrons' damping isn't calculated, but taken as 0.1 eV. The transitions between bands are smeared by 0.1 eV, and their lifetimes, which would smooth peaks and dips, are left out.", "A reflectance is a flat surface's at normal incidence, and the colour is that of its mirror reflection in daylight. They and ε are means over polarisations. The film is free-standing and has that mean ε, and the sunlight is AM1.5G. The sphere is far smaller than the wavelength, and a value for a range is a mean over photon energy.", "The lowest plasmon is taken as the first energy at which ε₁ rises through zero with an ε₂ under 2, or under 5 if that zero is sharp. The strongest peak of energy loss can lie far higher. Over 8 eV ε₁ often grazes zero, so the plasmon can be many eV wide, and another zero could have counted. Its energy hasn't been tested against measurement."], "values": {"unscreened_plasma_energy_of_free_electrons_eV": 3.46, "least_unscreened_plasma_energy_over_polarisations_eV": 1.52, "polarisation_of_plasmon_and_onset": "along b", "lowest_plasmon_eV": 17.7, "interband_onset_eV": null, "reflectance_percent": {"450 nm": 45, "550 nm": 41, "633 nm": 39, "650 nm": 38}, "permittivity_at_633_nm": {"ε1": 14, "ε2": 9.5}, "interband_ε2": {"0.5 eV": 3.5, "0.75 eV": 4.8, "1 eV": 4.0, "1.25 eV": 4.0, "1.5 eV": 8.6, "2 eV": 10, "3 eV": 15, "5 eV": 11}, "colour_CIELAB": {"L*": 70, "a*": 1, "b*": -4, "C*": 4}, "sunlight_absorbed_by_an_opaque_piece_percent": 57, "daylight_through_a_10_nm_film_percent": 32, "width_of_hyperbolic_range_eV": 0.66, "absorption_of_a_small_sphere_in_water_um2_per_um3": {"400 to 700 nm": 8.0, "700 to 1350 nm": 4.6}, "mean_interband_ε2_from_800_to_2500_nm": 4.9}, "structure": {"cell": {"a": 7.658, "b": 8.197, "c": 10.26}, "sites": [["Au", "4a", 0, 0, 0], ["Ge", "8b", 0.25, 0.25, 0.2473], ["Si", "4a", 0, 0, 0.5044], ["P", "8c", 0, 0.2376, 0.3871], ["P", "8d", 0.239, 0, 0.632]], "relaxed_in": "r²SCAN", "starting_structure": "a calculated one from the Alexandria database"}, "ground_state": {"method": "r²SCAN", "program": "dft", "energy_above_hull_meV_per_atom": 97, "magnetic_order": "none"}, "notes_on_the_results": {"notes": ["The free electrons' plasma energy is 3.46 eV (1.8 along a, 5.5 along b and 1.5 along c). The plasmon is given for light polarised along b, where the crystal conducts best. That polarisation's ε₁ first rises through zero at 1.27 eV, but with an ε₂ of 7.4 that is too damped to count as a plasmon. The lowest zero that is sharp, or has little loss, is the plasmon at 17.70 eV.", "Up to 8 eV, the mean ε₂ of the transitions between bands has local peaks of 5.0 at 0.7 eV and 17 at 3.3 eV. For light polarised along b, the ε₂ of the transitions between bands is already over 1 at 0.3 eV, the lowest energy that is looked at, so no onset is given. A clear window, in which it stays under 1 just above the plasmon, is looked for only where the plasmon lies under 5 eV.", "Between 0.5 and 5 eV, a small sphere of it in water absorbs with its most prominent peak at 1.21 eV, where its cross-section for each volume is 6.5 μm² per μm³ and ε is −2.8 + 7.3i for the polarisation that absorbs most. By 5 eV that cross-section has risen further, to 46. The sphere's plasmon needs ε₁ near −3.5 and a small ε₂.", "From 0.44 eV to 1.10 eV the crystal is hyperbolic: ε₁ is negative for one polarisation and positive for another, and in both larger in size than ε₂. The loss matters least at 0.62 eV, where ε is 7.1 + 2.8i along a, −54 + 22i along b and 9.7 + 4.0i along c. Its lower end is set by the positive ε₁, and just beyond it ε is 5.3 + 5.8i along c. Its upper end is set by the negative ε₁, and just beyond it ε is −7.8 + 8.1i along b."]}, "run_times": {"this_property": ["r²SCAN single point with independent-particle optics (8 atoms, 432 k-points, 84 bands, k·p interpolation between the k-points): 79 s on 4 vCPUs (Intel Xeon)."]}}